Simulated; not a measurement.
{"formula": "BaPbMnS3", "space_group": "Cmcm", "property": "band gap", "method": {"name": "HSE06, without phonons or spin–orbit coupling, but for the values that name the coupling", "program": "dft", "known_error": "In our tests on 44 magnetic insulators of 3d metals, HSE06 missed the measured gap, mostly an edge of absorption, by 0.7 eV on average, and was usually too wide."}, "notes": ["Whether the gap is direct is judged in the zone of the magnetic cell, which is twice as large as the crystal's primitive cell and folds its bands.", "That is with the moments along c, and is only an estimate, since a magnet's band edges may be other states in the two methods.", "The remaining notes are on the crystal's structure and ground state.", "r²SCAN+rVV10 can choose the wrong magnetic order, or give one to a crystal that really has none."], "values": {"band_gap_eV": 2.34, "gap_type": "indirect", "least_direct_gap_eV": 2.43, "band_gap_with_spin_orbit_eV": 2.12}, "structure": {"cell": {"a": 4.156, "b": 13.693, "c": 11.129}, "sites": [["Ba", "4c", 0, 0.254, 0.25], ["Pb", "4a", 0, 0, 0], ["Mn", "4c", 0, 0.5329, 0.25], ["S", "4c", 0, 0.9341, 0.25], ["S", "8f", 0, 0.3601, 0.5818]], "relaxed_in": "r²SCAN+rVV10", "starting_structure": "a calculated one from the Open Quantum Materials Database"}, "ground_state": {"method": "r²SCAN+rVV10", "program": "dft", "energy_above_hull_meV_per_atom": 76, "band_gap_eV": 1.83, "band_gap_with_spin_orbit_eV": 1.61, "magnetic_order": "antiferromagnetic"}, "notes_on_the_results": {"notes": ["The gap with spin–orbit coupling is HSE06's, less the 0.22 eV that the coupling takes from the gap in r²SCAN+rVV10 on this structure."]}, "run_times": {"this_property": ["HSE06 single point with band energies (24 atoms, 12 k-points, bands at 7 k-points, spin-polarised): 83 s on 32 vCPUs (Intel Xeon)."]}}